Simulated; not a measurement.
{"formula": "Sr2Zn2As3", "space_group": "C2/m", "property": "point defect", "of": {"defect": "C on As's site", "site": ["As", "4i", 0.109, 0, 0.9563]}, "method": {"name": "r²SCAN supercell at one k-point, searched from several starting structures in PBEsol, corrected for its size, and set against HSE06's band edges", "program": "VASP 6.6.1, with our DFT code for the band edges and the permittivity, and pydefect 0.10.1 for the correction", "known_error": "Twenty-four acceptors' levels were 0.26 eV from measured ones on average, and mostly too deep; formation energies were 0.5 eV off for Schottky and Frenkel pairs, nearly all in halides, and a like calculation of neutral oxygen vacancies was 0.8 eV off."}, "notes": ["Only the nearest neighbours are listed, so longer bonds may be left out."], "caution": "Some of these results are doubtful; see the notes after them.", "values": {"host_band_gap_eV": 0.65, "stable_charges": [0, -1], "transition_levels": [{"charges": "0/-1", "above_valence_band_eV": 0.02, "below_conduction_band_eV": 0.64, "kind": "shallow acceptor"}], "formation_energy_with_fermi_level_at_valence_band_top_eV": {"0": 3.44, "-1": 3.46}, "formation_energy_with_fermi_level_in_mid_gap_eV": 3.13, "growth_for_these_energies": {"favours_the_defect": "most", "chemical_potentials_from_elements_at_0_K_eV": {"C": 0.0, "As": -0.34}, "in_equilibrium_with": ["elemental C", "solid Sr₂ZnAs₂ (structure by analogy)", "solid SrZn₂As₂ from the Materials Project"]}}, "structure": {"cell": {"a": 16.28, "b": 4.28, "c": 11.967, "beta": 126.31}, "sites": [["Sr", "4i", 0.1069, 0, 0.4505], ["Sr", "4i", 0.2337, 0, 0.8369], ["Zn", "4i", 0.0879, 0, 0.1493], ["Zn", "4i", 0.4618, 0, 0.187], ["As", "4i", 0.109, 0, 0.9563], ["As", "4i", 0.3498, 0, 0.7059], ["As", "4i", 0.4252, 0, 0.3751]], "relaxed_in": "r²SCAN", "starting_structure": "a measured one from the Crystallography Open Database"}, "ground_state": {"method": "r²SCAN", "program": "our DFT code", "energy_above_hull_meV_per_atom": 0, "magnetic_order": "none"}, "notes_on_the_results": {"notes": ["Charges from +1 to −1 were calculated, in a supercell of 56 atoms whose images lie 10.4 Å apart. There, at one mean-value k-point, away from Γ, VASP relaxed ten defect structures with PBEsol, and then, with r²SCAN, the best at each charge that the defect held. A relaxation stops, often at its first step in the second functional, once it is predicted to gain under 4 meV more in the first or 8 meV in the second, and that gain is counted. One that runs out of steps may have up to 50 meV left. The size correction (after Kumagai and Oba) uses a static permittivity of 16.5 to 18.8 by axis, from our DFT code's perturbation theory with r²SCAN. That functional gives this crystal a direct gap of only 0.40 eV, so the permittivity is a rough one, from a coarse k-mesh that avoids the points of high symmetry. Of three sites it is on the one that is lowest at a charge of −1, by 0.48 and 0.79 eV in PBEsol. Its other charges were started only there, and on another site its levels may differ.", "Aligned by the mean electrostatic potential, HSE06's valence-band top lies 0.21 eV below r²SCAN's, and its conduction-band bottom 0.11 eV above r²SCAN's, whose gap is 0.33 eV with the supercell's settings. Unless it is said below, a deep level stays put while those edges move, so its depth changes by that edge's shift.", "The level (0/−1) is shallow: no deeper state of its hole was found by a search that began in PBEsol, and a hydrogen-like model with a calculated band mass of 0.38 free-electron masses binds it by roughly 0.017 eV.", "At a charge of −1, it has 4 Zn at 2.12 to 2.41 Å, where As had 4 Zn at 2.53 to 2.66 Å.", "The remaining notes are on the crystal's structure and ground state.", "In r²SCAN, a gap as narrow as this crystal's is often half the real one, or less."]}, "run_times": {"this_property": ["Our DFT code, r²SCAN single point (14 atoms, 36 k-points): 15 s on 4 vCPUs (AMD EPYC).", "Our DFT code, HSE06 single point with band energies (14 atoms, 54 k-points, bands at 6 k-points): 5.1 min on 16 vCPUs (AMD EPYC).", "Our DFT code, r²SCAN single point with band energies (14 atoms, 81 k-points, bands at 4 k-points): 19 s on 4 vCPUs (AMD EPYC).", "Our DFT code, r²SCAN DFPT permittivity and Born charges with their ground state (14 atoms, 30 k-points): 3.9 min on 16 vCPUs (AMD EPYC).", "Our DFT code, r²SCAN DFPT Γ-point phonons with their ground state (14 atoms, 30 k-points): 14 min on 16 vCPUs (AMD EPYC).", "pydefect, finite-size charge corrections, 9 runs: 2 s each on 4 vCPUs (Intel Xeon), summing to 18 s.", "Its runs, timed or not, include those on the perfect crystal, and any on an element, but not those behind its hull of competing phases."]}}